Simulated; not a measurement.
{"material": "amorphous SiO₂/largely crystalline HfO₂ with an oxide layer of 75% Al and 25% Ce", "family": "dipole layers between amorphous silica and largely crystalline hafnia", "design": {"dopant": "Al", "codopant": "Ce", "share": 25}, "added_cations_1e14_per_cm2": {"Al": 5.44, "Ce": 1.81}, "method": "Learned potentials made this structure. NEP89 quenched the two films, and PET-MAD relaxed them, and then, with every mass set to 25 u, melted the middle of the stack at 5000 K, held it at 3200 K for 4.5 ps, cooled it to 1400 K in 9 ps and then to 100 K, and relaxed it. r²SCAN at 500 eV (PAW, Γ point, dipole correction) then relaxed it for up to 12 steps, towards 0.12 eV/Å. Atoms tagged 0 stayed where the potentials put them, and those tagged 2 moved as one body. The undoped stacks' and crystalline oxides' values were calculated beforehand in the DFT code, with the same PAW files. A threshold shift is the vacuum step of a blank, which is the same stack with a layer of HfO₂, less this stack's.", "check_against_measurements": "This method missed its check: for six elements, differences between mean shifts were 0.32 V off, where 0.25 was allowed and predicting no change gives 0.44. That supports a large change's direction, and not its size. The other quantities are unchecked. Measured with Al alone, in other stacks: +40 mV for each 10¹⁴/cm² (Suarez-Segovia et al., IEEE Electron Device Letters), and +0.12 V for 0.56 nm of its oxide (Zheng et al., IEEE Transactions on Electron Devices, 2022). No measured shift was compared for Ce.", "limits": "There is no silicon channel, gate metal or fixed charge, and the layer was put at the interface by hand. The potentials have no explicit long-range electrostatics. PET-MAD's energies favour large dipoles more than r²SCAN's do, so it probably exaggerates differences between layers. The slab's free faces can set its gap. The melt's height is fixed by an assumed volume for each oxide, which the added thickness mostly repeats.", "note": "This is one small glass. Its step scatters from glass to glass by 0.6 to 1.2 V, depending on the layer, so only the mean of many is a prediction. A state's shares are as the DFT code divides it among the atoms, and another division would give other shares.", "zero_of_the_shifts": "The blank only adds HfO₂ to HfO₂, which should shift nothing, yet its vacuum step lies 0.26 ± 0.05 V from that of the stack with no layer, for an unknown cause. So the zero of these shifts is unsure by about that much, and those from the blank were mostly more negative than the measured ones. This layer's mean shift is negative from the blank and positive from the stack with no layer, so the calculation doesn't show which way it moves a threshold.", "threshold_shift_of_all_cells_V": {"mean": -0.021, "standard_error": 0.073, "cells": 122, "mean_from_the_stack_with_no_layer": 0.248}, "r2SCAN": {"vacuum_step_hafnia_less_silica_eV": -1.776, "slab_gap_eV": 1.606, "highest_filled_state_shares": {"O": 0.94, "Si": 0.01, "Hf": 0.01, "Al": 0.05, "Ce": 0.0}, "lowest_empty_state_shares": {"O": 0.03, "Si": 0.0, "Hf": 0.0, "Al": 0.0, "Ce": 0.97}, "threshold_shift_V": 0.183, "largest_force_left_eV_per_angstrom": 0.532, "dopants": {"Al": {"effective_coordination_number": 4.13, "oxygen_bond_angstrom": 1.794, "share_of_its_oxygens_on_Si": 0.25, "share_of_its_oxygens_on_Hf": 0.55}, "Ce": {"effective_coordination_number": 4.39, "oxygen_bond_angstrom": 2.214, "share_of_its_oxygens_on_Si": 0.2, "share_of_its_oxygens_on_Hf": 0.5}}, "Si_O_Si_bridges": 45, "oxygens_on_one_Si": 6, "O_O_bonds": 0}, "structure_from_the_learned_potentials": {"cell_angstrom": [10.5, 10.5, 29.0], "elements": "O O O Si O O Si O O Si Si Si O O Si Si O Si O Si O Si Si Si O O Si O Si O O O Si Si O O Si O O Si O O Si O O O O O O O O O O Si O Si Si O O Si O O O O O O O O Si O O O O O O O Hf Hf Hf Hf Hf Hf O Hf O Hf O O O O Hf O Hf O O O Hf O O Hf O O O O O O Hf Hf O O O O Hf Hf O O O O O O O O O O Hf O O O O O Hf Hf Hf Hf O Hf O Hf O O O O O Hf Al O O O O O O Al O O Al O O Al Al O Al Ce Ce O O", "tags": "100100001000001110111101111100100010100001000010111100110001100001110101211222212111111212221122221122111111212121212111212221212211222212121221111111111111111111111", "positions_angstrom": [[0.882, 2.083, 11.834], [1.394, 6.51, 7.614], [8.62, 4.161, 5.357], [0.436, 6.779, 11.18], [8.257, 10.079, 8.897], [5.277, 7.773, 5.829], [3.845, 8.242, 6.397], [9.301, 0.424, 6.795], [4.159, 1.813, 10.115], [4.896, 7.31, 9.107], [1.675, 0.043, 8.983], [8.517, 4.153, 8.485], [9.757, 8.275, 7.528], [2.667, 0.768, 7.946], [8.443, 10.394, 10.504], [7.044, 2.567, 11.222], [5.789, 2.142, 12.196], [6.628, 7.547, 6.683], [4.357, 5.981, 9.921], [2.08, 3.064, 12.328], [2.776, 4.016, 11.184], [6.802, 6.884, 13.286], [4.367, 3.67, 6.4], [5.78, 9.075, 11.516], [9.949, 10.262, 11.084], [10.103, 5.417, 11.616], [8.509, 5.162, 11.398], [0.5, 7.752, 12.432], [2.022, 5.938, 6.232], [6.277, 7.185, 8.25], [7.323, 9.478, 11.245], [3.202, 4.806, 6.265], [3.911, 0.792, 6.935], [8.727, 9.536, 7.446], [6.443, 2.826, 9.732], [3.847, 7.892, 8.001], [0.821, 0.426, 11.712], [3.892, 2.138, 5.977], [4.679, 3.568, 7.989], [0.535, 7.675, 8.335], [0.061, 2.708, 6.526], [7.68, 3.857, 11.886], [7.195, 4.681, 6.027], [7.486, 8.92, 6.615], [1.434, 8.998, 8.579], [0.747, 5.16, 5.515], [10.042, 3.836, 16.025], [3.81, 9.864, 6.154], [10.32, 7.308, 9.764], [8.079, 1.383, 11.016], [4.804, 10.33, 11.949], [3.305, 1.931, 12.665], [7.202, 4.192, 7.565], [10.064, 4.243, 6.177], [7.763, 6.438, 12.056], [3.214, 5.6, 11.058], [5.148, 2.332, 8.918], [7.341, 6.294, 5.966], [0.371, 0.977, 8.781], [4.442, 1.373, 11.626], [1.987, 0.094, 10.575], [2.702, 7.331, 5.642], [9.688, 4.899, 7.628], [8.979, 2.593, 8.602], [5.714, 4.137, 5.549], [1.907, 6.397, 10.614], [3.586, 6.078, 12.553], [8.309, 5.032, 9.795], [9.943, 1.676, 7.65], [5.099, 8.479, 10.193], [5.21, 1.019, 7.931], [1.128, 10.296, 13.144], [10.106, 0.769, 23.643], [5.894, 7.07, 18.808], [3.431, 0.206, 15.817], [1.357, 3.163, 21.627], [3.109, 4.58, 22.108], [1.357, 1.917, 23.215], [8.363, 7.162, 23.218], [9.968, 7.139, 16.421], [6.609, 4.581, 22.108], [1.076, 1.706, 19.717], [10.436, 8.591, 17.834], [7.11, 5.489, 18.408], [1.166, 3.513, 18.74], [10.087, 10.392, 16.786], [3.476, 4.422, 19.768], [8.368, 8.411, 21.636], [1.195, 0.669, 17.901], [1.358, 5.69, 21.828], [10.11, 9.826, 22.121], [1.36, 8.412, 21.635], [3.475, 0.454, 17.875], [3.033, 5.519, 16.627], [10.113, 8.458, 23.597], [3.108, 8.46, 23.591], [8.358, 1.915, 23.213], [3.106, 3.212, 23.583], [3.149, 9.666, 19.929], [2.225, 5.28, 18.392], [10.107, 3.211, 23.588], [4.858, 0.442, 21.824], [10.324, 10.27, 20.03], [7.786, 3.529, 17.559], [6.264, 4.418, 19.881], [10.344, 8.993, 15.322], [5.158, 8.696, 19.483], [9.766, 3.952, 18.046], [4.86, 5.694, 21.82], [7.002, 2.998, 15.172], [6.606, 3.211, 23.579], [6.195, 0.574, 15.597], [3.106, 9.828, 22.117], [7.011, 1.654, 17.109], [3.113, 6.017, 23.636], [4.868, 2.192, 17.451], [8.36, 0.438, 21.829], [6.7, 1.747, 19.226], [0.397, 6.199, 14.863], [1.74, 3.969, 13.65], [3.108, 0.772, 23.639], [2.44, 8.158, 14.675], [1.356, 0.44, 21.83], [4.856, 3.168, 21.624], [6.608, 9.829, 22.116], [0.364, 5.787, 17.618], [6.61, 6.018, 23.635], [5.157, 9.999, 18.022], [8.364, 3.162, 21.627], [8.361, 5.691, 21.824], [8.288, 0.646, 19.7], [4.882, 2.977, 19.493], [4.857, 1.918, 23.209], [4.861, 7.164, 23.214], [10.109, 6.016, 23.64], [10.11, 4.578, 22.112], [8.997, 1.364, 15.894], [1.36, 7.163, 23.219], [2.187, 6.946, 19.405], [6.611, 8.46, 23.588], [6.162, 5.49, 16.515], [4.859, 8.416, 21.632], [6.606, 0.771, 23.637], [1.47, 8.696, 19.189], [6.044, 4.463, 15.116], [6.761, 9.711, 20.093], [4.428, 3.761, 14.892], [5.774, 8.012, 12.713], [7.546, 7.443, 14.601], [5.927, 5.625, 13.824], [3.149, 1.736, 19.494], [6.54, 7.216, 16.058], [8.31, 0.033, 17.817], [8.073, 7.032, 17.073], [3.484, 8.878, 15.902], [2.705, 8.949, 17.532], [9.623, 2.185, 19.269], [8.802, 2.901, 15.054], [0.189, 4.518, 14.417], [9.422, 3.642, 13.65], [0.937, 8.694, 13.84], [3.299, 5.958, 14.621], [4.768, 1.685, 14.793], [4.909, 7.861, 15.793], [8.9, 5.264, 19.205]]}, "structure_after_r2SCAN": {"cell_angstrom": [10.5, 10.5, 29.0], "elements": "O O O Si O O Si O O Si Si Si O O Si Si O Si O Si O Si Si Si O O Si O Si O O O Si Si O O Si O O Si O O Si O O O O O O O O O O Si O Si Si O O Si O O O O O O O O Si O O O O O O O Hf Hf Hf Hf Hf Hf O Hf O Hf O O O O Hf O Hf O O O Hf O O Hf O O O O O O Hf Hf O O O O Hf Hf O O O O O O O O O O Hf O O O O O Hf Hf Hf Hf O Hf O Hf O O O O O Hf Al O O O O O O Al O O Al O O Al Al O Al Ce Ce O O", "tags": "100100001000001110111101111100100010100001000010111100110001100001110101211222212111111212221122221122111111212121212111212221212211222212121221111111111111111111111", "positions_angstrom": [[0.917, 2.012, 11.83], [1.394, 6.51, 7.614], [8.62, 4.161, 5.357], [0.526, 6.669, 11.139], [8.257, 10.079, 8.897], [5.277, 7.773, 5.829], [3.845, 8.242, 6.397], [9.301, 0.424, 6.795], [4.206, 1.726, 10.104], [4.896, 7.31, 9.107], [1.675, 0.043, 8.983], [8.517, 4.153, 8.485], [9.757, 8.275, 7.528], [2.667, 0.768, 7.946], [8.485, 10.31, 10.503], [7.117, 2.52, 11.176], [5.858, 2.105, 12.147], [6.628, 7.547, 6.683], [4.404, 5.918, 9.826], [2.196, 2.942, 12.234], [2.862, 3.871, 11.052], [6.902, 6.797, 13.32], [4.367, 3.67, 6.4], [5.856, 8.976, 11.544], [9.992, 10.195, 11.092], [10.19, 5.314, 11.565], [8.589, 5.1, 11.406], [0.669, 7.609, 12.409], [2.022, 5.938, 6.232], [6.277, 7.185, 8.25], [7.394, 9.359, 11.241], [3.202, 4.806, 6.265], [3.911, 0.792, 6.935], [8.727, 9.536, 7.446], [6.457, 2.827, 9.723], [3.847, 7.892, 8.001], [0.874, 0.353, 11.702], [3.892, 2.138, 5.977], [4.679, 3.568, 7.989], [0.535, 7.675, 8.335], [0.061, 2.708, 6.526], [7.864, 3.728, 11.888], [7.195, 4.681, 6.027], [7.486, 8.92, 6.615], [1.434, 8.998, 8.579], [0.747, 5.16, 5.515], [10.807, 3.485, 15.99], [3.81, 9.864, 6.154], [10.37, 7.276, 9.775], [8.093, 1.294, 10.98], [4.938, 10.276, 12.002], [3.376, 1.809, 12.616], [7.202, 4.192, 7.565], [10.064, 4.243, 6.177], [7.858, 6.37, 12.075], [3.287, 5.465, 10.951], [5.148, 2.332, 8.918], [7.341, 6.294, 5.966], [0.371, 0.977, 8.781], [4.524, 1.29, 11.598], [2.033, 0.06, 10.56], [2.702, 7.331, 5.642], [9.688, 4.899, 7.628], [8.979, 2.593, 8.602], [5.714, 4.137, 5.549], [1.965, 6.251, 10.538], [3.73, 5.904, 12.432], [8.304, 5.012, 9.809], [9.943, 1.676, 7.65], [5.097, 8.43, 10.241], [5.21, 1.019, 7.931], [1.242, 10.204, 13.107], [10.699, 0.457, 23.456], [6.46, 6.973, 18.224], [3.865, -0.016, 15.654], [1.95, 2.851, 21.44], [3.702, 4.268, 21.921], [1.95, 1.605, 23.028], [8.955, 6.85, 23.031], [10.515, 6.961, 16.43], [7.202, 4.269, 21.921], [1.632, 1.439, 19.57], [10.992, 8.435, 17.749], [7.679, 5.173, 18.158], [1.717, 3.312, 18.751], [10.564, 10.256, 16.644], [4.046, 4.144, 19.655], [8.961, 8.099, 21.449], [1.74, 0.508, 17.72], [1.951, 5.378, 21.641], [10.702, 9.514, 21.934], [1.953, 8.1, 21.448], [3.964, 0.244, 17.706], [3.524, 5.143, 16.517], [10.705, 8.146, 23.41], [3.701, 8.148, 23.404], [8.951, 1.603, 23.026], [3.699, 2.9, 23.396], [3.731, 9.412, 19.75], [2.804, 5.041, 18.297], [10.7, 2.899, 23.401], [5.45, 0.13, 21.637], [10.879, 10.026, 19.877], [8.427, 3.304, 17.17], [6.787, 4.189, 19.648], [10.71, 8.811, 15.258], [5.705, 8.459, 19.248], [10.391, 3.701, 17.941], [5.453, 5.382, 21.633], [7.225, 2.667, 15.088], [7.198, 2.899, 23.392], [6.591, 0.207, 15.44], [3.699, 9.516, 21.93], [7.432, 1.242, 16.897], [3.706, 5.705, 23.449], [5.345, 1.938, 17.31], [8.953, 0.126, 21.642], [7.273, 1.515, 19.032], [1.0, 6.039, 14.918], [1.9, 3.863, 13.524], [3.7, 0.46, 23.452], [2.774, 8.048, 14.48], [1.949, 0.128, 21.643], [5.448, 2.856, 21.438], [7.2, 9.517, 21.93], [0.927, 5.611, 17.65], [7.202, 5.706, 23.448], [5.706, 9.837, 17.885], [8.957, 2.85, 21.44], [8.953, 5.379, 21.637], [8.842, 0.383, 19.524], [5.432, 2.699, 19.318], [5.449, 1.606, 23.022], [5.454, 6.852, 23.028], [10.702, 5.704, 23.454], [10.702, 4.266, 21.926], [9.385, 1.214, 15.807], [1.953, 6.851, 23.032], [2.99, 6.749, 19.234], [7.204, 8.148, 23.401], [6.582, 5.14, 16.379], [5.452, 8.104, 21.445], [7.198, 0.459, 23.45], [2.055, 8.409, 19.054], [6.33, 4.196, 14.945], [7.318, 9.418, 19.902], [4.731, 3.456, 14.715], [5.852, 7.916, 12.743], [7.634, 7.349, 14.629], [6.056, 5.474, 13.774], [3.683, 1.481, 19.36], [6.784, 6.938, 16.134], [8.8, -0.29, 17.659], [8.649, 6.596, 16.863], [3.844, 8.673, 15.713], [3.195, 8.758, 17.377], [10.171, 1.882, 19.018], [9.077, 2.949, 15.363], [0.502, 4.421, 14.456], [9.343, 4.063, 14.049], [1.221, 8.571, 13.743], [3.588, 5.782, 14.511], [5.198, 1.438, 14.612], [5.115, 7.485, 15.7], [9.394, 4.923, 19.082]]}, "run_times": ["melt and quench of 2 cells with the learned potential PET-MAD, 64 runs (165 atoms): 2,062 to 5,563 s each on 4 vCPUs (AMD EPYC, Intel Xeon).", "r²SCAN relaxation, 128 runs (165 atoms): 349 to 7,947 s each on 16 vCPUs (AMD EPYC, Intel Xeon).", "HSE06 single point, 4 runs (165 atoms): 695 to 924 s each on 16 vCPUs (AMD EPYC)."]}